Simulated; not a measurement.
{"material": "amorphous As₁₃Sb₁₀Te₅₃Se₂₄", "nominal_atomic_percent": {"As": 13.0, "Sb": 10.0, "Se": 24.0, "Te": 53.0}, "how_its_cells_were_made": "A learned potential (a NEP) cooled 6 melts of about 100 atoms (starting temperature 1200 K) at 0.7 K/ps, under 0.3 GPa, and another, PET-MAD, annealed them. VASP, in r²SCAN+rVV10 without spin, then relaxed each glass's atoms and volume at 0 K. The melts were cooled under a load, which was chosen to bring six trial glasses near their measured densities. So fast a quench leaves more disorder than a real glass has, and the composition may really crystallise or unmix.", "cell": "Number 5 of 6. One cell's values scatter about the glass's.", "atoms_in_the_cell": {"As": 12, "Sb": 10, "Se": 23, "Te": 51}, "structure": {"method": "A learned potential's quench, last relaxed in r²SCAN+rVV10 by our DFT code.", "cubic_cell_side_angstrom": 14.673, "positions_angstrom": {"As": [[6.37, 11.41, 3.46], [8.74, 4.87, 12.33], [14.49, 10.09, 7.59], [14.46, 4.32, 7.13], [5.62, 14.6, 13.05], [0.42, 7.67, 4.51], [8.75, 14.45, 5.52], [11.16, 3.6, 6.89], [5.74, 6.85, 11.64], [8.46, 8.54, 9.31], [8.84, 12.68, 12.02], [3.9, 2.56, 0.6]], "Sb": [[1.85, 8.81, 12.55], [11.34, 10.34, 11.2], [6.65, 9.16, 0.63], [11.08, 7.3, 7.1], [8.95, 8.1, 3.65], [4.95, 14.17, 6.45], [7.84, 2.1, 2.68], [3.37, 10.77, 5.46], [12.34, 10.34, 4.43], [9.93, 11.29, 1.51]], "Se": [[6.88, 14.29, 4.04], [12.14, 10.11, 7.17], [9.36, 10.66, 4.09], [9.49, 5.25, 6.49], [3.78, 1.42, 3.94], [9.53, 10.66, 13.19], [8.9, 8.89, 6.97], [12.61, 4.62, 8.65], [8.03, 4.37, 10.03], [0.33, 10.04, 4.44], [4.02, 11.94, 3.2], [6.38, 12.48, 12.27], [7.95, 7.11, 12.53], [14.2, 9.64, 9.93], [9.27, 8.52, 1.05], [6.81, 11.76, 1.06], [12.96, 4.06, 5.27], [9.34, 11.65, 9.88], [5.65, 11.54, 6.6], [5.38, 9.2, 11.8], [6.06, 8.89, 3.11], [10.52, 7.48, 9.79], [9.51, 1.95, 4.69]], "Te": [[13.7, 2.37, 12.3], [1.73, 13.1, 5.91], [12.99, 13.53, 5.1], [5.02, 0.21, 1.03], [1.12, 0.29, 13.42], [7.83, 1.43, 13.18], [6.78, 5.64, 1.04], [2.53, 10.02, 0.34], [3.05, 9.25, 8.74], [12.98, 1.85, 2.08], [3.0, 12.68, 13.39], [6.37, 3.41, 6.52], [11.69, 3.53, 13.94], [9.26, 4.61, 1.99], [12.34, 1.08, 8.78], [3.64, 6.82, 6.84], [4.27, 1.81, 11.09], [3.02, 7.55, 4.04], [0.32, 7.47, 7.17], [1.28, 1.58, 3.21], [1.76, 11.31, 11.18], [5.02, 4.09, 2.55], [0.38, 1.56, 6.94], [3.77, 3.96, 9.3], [0.95, 13.35, 3.18], [11.86, 13.25, 7.65], [9.24, 0.45, 0.72], [3.69, 14.13, 9.23], [1.37, 4.53, 3.3], [10.17, 1.1, 10.54], [5.54, 10.2, 9.33], [11.22, 5.68, 12.26], [1.4, 5.29, 10.16], [3.85, 6.2, 14.14], [13.83, 14.14, 0.53], [11.11, 13.74, 2.84], [14.07, 4.3, 1.36], [11.77, 7.49, 3.97], [7.34, 0.43, 7.76], [6.75, 6.35, 9.11], [3.69, 2.59, 6.39], [1.04, 4.3, 12.67], [1.86, 7.29, 1.22], [11.57, 14.54, 12.7], [13.02, 8.01, 0.81], [5.31, 3.57, 13.29], [0.96, 0.22, 9.29], [6.03, 6.04, 5.53], [13.68, 8.3, 12.77], [12.78, 10.7, 1.32], [13.09, 12.6, 11.48]]}}, "density": {"method": "The volume that VASP's r²SCAN+rVV10 gave after the learned potential's quench.", "known_error": "It was about 4% under the measured density in 32 chalcogenide glasses and films.", "g_per_cm3": 5.49}, "thermal_conductivity": {"method": "Calculated by the harmonic theory of Allen and Feldman, in r²SCAN+rVV10 without spin, by our plane-wave PAW DFT code. That relaxed the cell's atoms again at its volume, to 0.003 eV/Å, and found its force constants by perturbation theory, at 300 eV and Γ. They were interpolated to 4×4×4 wavevectors. The long-ranged forces of the Born charges are left out in this cell, where the filled and empty levels at that k-point, which may be a defect's, lie within 0.5 eV, and the levels there are smeared by 0.05 eV. A mode's diffusivity sums its couplings to the others by the heat flux, and we gave that sum's delta function a Gaussian's standard deviation of 0.3 meV, which is four spacings of the lower half of the modes. The modes have Bose–Einstein statistics, and the structure is frozen at every temperature. Anharmonicity, the long free paths of sound waves, any electrons' heat and a film's interfaces are left out.", "known_error": "It usually reads low, and it failed its check on changes. For about 35 chalcogenide glasses and films at room temperature, it gave a median of about 0.75 of the measured value, and 0.6 to 1.15 for eight in ten. Most bulk selenides read about 0.7, as did Ge₂Sb₂Te₅, the best-measured film, while one laboratory's films and two Te-rich glasses mostly read high. It followed the changes among bulk Ge–Ga–Se glasses, but among like tellurides it did worse than assuming none. Other temperatures are unchecked, and many such glasses soften or crystallise below 600 K.", "cautions": ["Some of these results are doubtful; see the notes after them."], "at_300_k_w_per_m_k": 0.16, "along_x_y_and_z_at_300_k_w_per_m_k": [0.154, 0.158, 0.167], "by_temperature_w_per_m_k": {"100 K": 0.15, "150 K": 0.156, "200 K": 0.158, "250 K": 0.159, "300 K": 0.16, "400 K": 0.16, "500 K": 0.16, "600 K": 0.161}, "notes_on_the_results": {"cautions": ["In this cell, some interpolated modes away from Γ are imaginary, and are left out."]}}, "run_times": ["r²SCAN+rVV10 relaxation, perturbation theory and Allen–Feldman sums in our DFT code (96 atoms): 948 s on 16 vCPUs (AMD EPYC)."]}